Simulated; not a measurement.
{"formula": "CaIr2", "space_group": "Fd-3m", "property": "orbital make-up of the electronic states", "method": {"name": "r²SCAN, with Löwdin's projections of the states", "program": "our DFT code", "known_error": "In our tests on 61 crystals, our DFT code and VASP agreed within 0.05 eV on a centre and 1 point on a share nine times in ten, but another choice of orbitals often changes a share by 10 to 60% of itself, and typically moves a centre by 0.1 eV, or by 0.3 for an early metal's d and 0.7 for a metal's p."}, "notes": ["Our DFT code projects the states on free atoms' orbitals, made orthogonal by Löwdin's method, and our own script averages over energy, so counts and shares are approximate.", "A shell's centre is the mean energy of the middle 80% of its filled states, over all its element's atoms, and its marks are the means around their 10% and 90% points. Its count includes its share of the bonds, so a formally empty shell has one too.", "Energies are from the Fermi level, and states are counted down to −12 eV. A shell may have gaps between its marks, so its centre is a mean and needn't be a level. Weight in a distant band can pull a mark far out, and the centre too.", "Densities of states are of both spins, and are converged to about 5%, except beside narrow peaks and in dips. Those at the Fermi level are averaged over about 0.1 eV, so beside a steep edge they take in its tail.", "The rest of the states lies in shells that aren't named, such as most elements' outer s, or in no orbital, as between the atoms. Most metals' empty p shells aren't projected on, so their neighbours' counts and shares take in part of that weight.", "The empty d shell of Ca is projected on for the shares, and not for the counts.", "The d shell of Ca is wide enough to take in part of the neighbours' states, so its weight at the Fermi level can be too high.", "These states are calculated without spin–orbit coupling, which would split Ir 5d.", "The remaining notes are on the crystal's structure and ground state.", "A real form can lie above another if it is made at high pressure or temperature. DFT can also misrank two forms, as r²SCAN puts rutile above anatase, and hcp Co above bcc."], "caution": "The crystal's structure or ground state is in some doubt; see the notes after the results.", "structure": {"origin_choice": 2, "cell": {"a": 7.53}, "sites": [["Ca", "8a", 0.125, 0.125, 0.125], ["Ir", "16d", 0.5, 0.5, 0.5]], "relaxed_in": "r²SCAN", "starting_structure": "a calculated one from the Materials Project"}, "values": {"filled_shells": {"Ir 5d": {"electrons_per_atom": 8.1, "centre_eV": -2.73, "lower_mark_eV": -5.0, "upper_mark_eV": -0.5}}, "states_at_the_fermi_level_per_eV_per_atom": 0.61, "mean_states_per_eV_per_atom_in_ranges_from_the_fermi_level": {"−1.5 to 0 eV": 1.12, "−0.3 to 0 eV": 0.88, "0 to 0.3 eV": 0.67, "0 to 1.5 eV": 0.55}, "shares_at_the_fermi_level_percent": {"Ir 5d": 89, "Ca 3d": 4, "the rest": 7}, "states_at_the_fermi_level_per_eV_per_atom_of_its_element": {"Ca 3d": 0.077, "Ir 5d": 0.81}}, "ground_state": {"method": "r²SCAN", "program": "our DFT code", "energy_above_hull_meV_per_atom": 21, "magnetic_order": "ferromagnetic"}, "notes_on_the_results": {"notes": ["Within 1.5 eV of the Fermi level the density of states, per eV and atom and averaged over about 0.1 eV, is highest (1.65) at −0.60 eV. Within 1.5 eV of the Fermi level it is lowest (0.34) at +0.75 eV.", "The remaining notes are on the crystal's structure and ground state.", "The crystal lies 21 meV per atom above another structure of this formula, one built by analogy with a form of MgIr₂, in space group P6_3/mmc.", "DFT often gives a metal weak moments that the real one lacks, so this one's may not be real.", "Spin–orbit coupling takes the ground state's density of states at the Fermi level from 0.61 to 0.90 per eV per atom. So large a change may come from a sharp peak, and is then unreliable.", "Spin–orbit coupling takes the ground state's largest spin moment from 0.22 to 0.10 μB."]}, "run_times": {"this_property": ["Our DFT code, r²SCAN single point with density of states, 2 runs (6 atoms, 8×8×8 k-mesh, 15×15×15 k-mesh for the density of states, spin-polarised): 19 to 37 s each on 4 vCPUs.", "Of these, the runs added for the analysis of the shells used 2.5 vCPU-minutes.", "Of these, the runs added for the analysis of the Fermi level used 76 vCPU-seconds."]}}